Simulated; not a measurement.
{"formula": "Ba6Zn7F26", "space_group": "C2/m", "property": "large polarons", "method": {"name": "r²SCAN, by Fröhlich's model and Feynman's solution of it, from the band masses, the Born charges and the vibrations at Γ", "program": "dft", "known_error": "In our tests on six simple semiconductors and halides, the electrons' coupling lay within 20% of the value that follows from measurements in five (listed by Devreese, arXiv:cond-mat/0004497) and was half of it in CuCl (whose measured phonon we took from memory), and holes, edges of d or f bands and compounds of Pb, Bi or Po weren't tested."}, "notes": ["Masses are in electron masses, at the polar phonons' energy from each band edge, and α is the Fröhlich coupling. The model leaves out short-range forces, which can trap a carrier whatever its α.", "Here k is in the reciprocal vectors of the cell that is given.", "The remaining notes are on the crystal's structure and ground state.", "The gap of a halide in r²SCAN is typically 25 to 35% too narrow, by our tests."], "caution": "Some of these results are doubtful; see the notes after them.", "structure": {"cell": {"a": 19.324, "b": 5.913, "c": 12.292, "beta": 128.49}, "sites": [["Ba", "4i", 0.1415, 0, 0.4029], ["Ba", "4i", 0.1582, 0, 0.8991], ["Ba", "4i", 0.3542, 0, 0.8469], ["Zn", "2a", 0, 0, 0], ["Zn", "4h", 0, 0.2436, 0.5], ["Zn", "4i", 0.278, 0, 0.2896], ["Zn", "4i", 0.4842, 0, 0.2199], ["F", "4i", 0.0921, 0, 0.5773], ["F", "4i", 0.1276, 0, 0.1588], ["F", "4i", 0.3553, 0, 0.08], ["F", "4i", 0.388, 0, 0.6704], ["F", "4i", 0.4109, 0, 0.4222], ["F", "8j", 0.0131, 0.2332, 0.6767], ["F", "8j", 0.0203, 0.2496, 0.9087], ["F", "8j", 0.2429, 0.2625, 0.6184], ["F", "8j", 0.2453, 0.2695, 0.8491]], "relaxed_in": "r²SCAN", "starting_structure": "a measured one from the Crystallography Open Database"}, "values": {"electron_frohlich_coupling": null, "electron_polaron_binding_meV": null, "electron_polaron_mass_m_e": null, "hole_frohlich_coupling": null, "hole_polaron_binding_meV": null, "hole_polaron_mass_m_e": null, "mean_longitudinal_polar_phonon_meV": null}, "ground_state": {"method": "r²SCAN", "program": "dft", "energy_above_hull_meV_per_atom": 0, "magnetic_order": "none"}, "notes_on_the_results": {"notes": ["A vibration at Γ is imaginary, at 41i cm⁻¹, so the crystal would distort. That vibration's kinetic energy is 90% F.", "ε∞ is 2.46. What follows is for the undistorted crystal, and leaves out any vibration that stays imaginary with the long wave's own field. By the others, 1/ε∞ − 1/ε₀, as a mean over directions, is 0.332. The longitudinal polar modes that screen most lie between 15 and 59 meV. One mean stands for them only roughly. Of all this, only ε∞ counts as a value.", "Electrons, at Γ: the conductivity mass is 0.54, and α uses ⟨√m⟩² = 0.54. Summed over the polar modes, α is 4.90, and with a mean phonon of 37 meV the length √(ħ/2mω) is 13.9 Å. The polaron is bound by 193 meV, and its mass is 2.0. None of these numbers for the electrons counts as a value, since the crystal would distort.", "Holes, at the zone-boundary point k = (0.5, 0.5, −0.5): the conductivity mass is 5.8, and α uses ⟨√m⟩² = 10. Summed over the polar modes, α is 21.01, and with a mean phonon of 37 meV the length √(ħ/2mω) is 3.2 Å. The polaron is bound by 1840 meV, and its mass is 110000. With the band's anisotropy, the coupling is taken to add to the polaron's mass as α = 31.30 would in a round band. By direction and band, the masses run from about 2.8 to 96 or more, so one mass stands for them only roughly. The polaron's binding and mass are unsure, since so strongly coupled a carrier may well trap itself and hop, which a large polaron's model doesn't describe. Another valley at a point near k = (0.17, 0.07, 0.03), 0.09 eV further from the gap, is left out. None of these numbers for the holes counts as a value, since the crystal would distort."]}, "run_times": {"this_property": ["r²SCAN DFPT Γ-point phonons, permittivity and Born charges with their ground state (39 atoms, 24 k-points, further k-points of its own for the field's response): 2.6 min on 16 vCPUs (Intel Xeon).", "r²SCAN single point with band energies, 5 runs (39 atoms, 24 k-points): from 9 s (bands at 15 k-points) to 91 s (bands at 105 k-points) on 16 vCPUs, summing to 3.1 min.", "Together these used 91 vCPU-minutes."]}}